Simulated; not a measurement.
{"formula": "CrRh2Pd", "space_group": "P4/mmm", "property": "magnetic ordering temperature, exchange couplings and magnons", "method": {"name": "r²SCAN linear response, with a classical Monte Carlo", "program": "The DFT code and UppASD 6.0.2"}, "notes": ["The spins are turned slightly, with all the electrons free to relax, and the energy is mapped on E = −Σ J e·e over pairs of unit vectors, so a positive J favours parallel spins.", "The Curie–Weiss temperature is much rougher than an ordering temperature, and can have the wrong sign where couplings compete.", "A coupling's neighbours are the number of such pairs that an atom of its first site has, on average.", "The remaining notes are on the crystal's structure and ground state.", "r²SCAN puts the magnetic metals Cr, Fe and Co too low in energy beside many of their compounds, so one that has been made can seem unstable, most of all where that element is among its competing phases.", "r²SCAN can give a metal moments that are too large, or that the real one lacks, and can choose the wrong order."], "caution": "Some of these results are doubtful; see the notes after them.", "values": {"neel_temperature_K": 820, "mean_field_temperature_K": 1260, "curie_weiss_temperature_K": -510, "model_keeps_the_order": true, "magnon_bandwidth_meV": 316, "fastest_magnon_speed_km_per_s": 72, "mean_spins_by_hirshfeld_partitioning_μB": {"Cr": 2.46}, "chief_couplings": [{"pair": "Cr–Cr", "distance_Å": 2.7, "neighbours": 4, "spins": "opposed", "J_meV": -68.3}, {"pair": "Cr–Cr", "distance_Å": 3.81, "neighbours": 4, "spins": "parallel", "J_meV": 0.31}, {"pair": "Cr–Cr", "distance_Å": 5.39, "neighbours": 4, "spins": "parallel", "J_meV": 13.5}, {"pair": "Cr–Cr", "distance_Å": 6.03, "neighbours": 8, "spins": "opposed", "J_meV": 2.1}, {"pair": "Cr–Cr", "distance_Å": 7.62, "neighbours": 2, "spins": "parallel", "J_meV": 5.1}, {"pair": "Cr–Cr", "distance_Å": 7.62, "neighbours": 4, "spins": "parallel", "J_meV": 1.7}, {"pair": "Cr–Cr", "distance_Å": 8.52, "neighbours": 8, "spins": "parallel", "J_meV": 1.3}, {"pair": "Cr–Cr", "distance_Å": 8.52, "neighbours": 8, "spins": "parallel", "J_meV": 0.6}, {"pair": "Cr–Cr", "distance_Å": 9.72, "neighbours": 16, "spins": "opposed", "J_meV": 1.1}, {"pair": "Cr–Cr", "distance_Å": 9.72, "neighbours": 8, "spins": "opposed", "J_meV": 0.8}]}, "structure": {"cell": {"a": 2.695, "c": 7.618}, "sites": [["Cr", "1a", 0, 0, 0], ["Rh", "2h", 0.5, 0.5, 0.2344], ["Pd", "1b", 0, 0, 0.5]], "relaxed_in": "r²SCAN", "starting_structure": "a calculated one from the Alexandria database"}, "ground_state": {"method": "r²SCAN", "program": "dft", "energy_above_hull_meV_per_atom": 64, "magnetic_order": "antiferromagnetic"}, "notes_on_the_results": {"notes": ["In this calculation it is a metal. The spins of Cr are given the atoms' own moments, by Hirshfeld's partitioning, since the DFT code's figure for the moment that turns with each is much smaller, or of the other sign. The magnons depend on that choice, and are rough.", "All of one atom's couplings add up to: Cr +326 meV. In such a sum each counts as positive where it favours this order. The model fades them out between 12 and 24 Å, and each sum is of the faded ones, though the chief couplings are given whole. In the model, parallel spins lie 229 meV per spin above this order, with the structure held.", "In the model this order is stable against every small turn, so no spiral, canting or other order lies lower.", "The magnons are from linear spin-wave theory without anisotropy. The higher magnons would be broadened by the electrons' spin flips.", "The response is on a k-mesh of 1,183 points, with a smearing of 0.1 eV.", "A metal's distant couplings converge slowly. In our test on 142 metals of up to 16 atoms, by the force theorem, a k-mesh 1.5 times as fine, with the couplings faded out by 36 Å, changed the mean-field temperature by a median 1%. It changed those stiffnesses and magnon speeds that we would give as values by a median 3%, and one in ten by over 14%, and it reversed the order's stability against small turns in 9 of the metals."]}, "run_times": {"this_property": ["r²SCAN single point (8 atoms, 128 k-points, spin-polarised, light settings): 8 s on 4 vCPUs (AMD EPYC).", "r²SCAN single point with exchange couplings (8 atoms, 1,183 k-points, spin-polarised): 4.2 min on 8 vCPUs (Intel Xeon).", "UppASD, classical Heisenberg Monte Carlo temperature scan with the model's ground state and spin waves (2 spins and 1,014 couplings per cell, supercells of some thousands of spins): 8.1 min on 2 vCPUs (Intel Xeon).", "Together these used 50 vCPU-minutes."]}}